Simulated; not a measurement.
{"formula": "MgF2", "space_group": "P4_2/mnm", "property": "point defect", "of": {"defect": "Zn on Mg's site"}, "method": {"name": "r²SCAN supercell at one k-point, searched from several starting structures in PBEsol, corrected for its size, and set against HSE06's band edges, with the energies of the states that are stable or nearly so from a larger supercell of 192 atoms", "program": "VASP 6.6.1, with our DFT code for the band edges and the permittivity, and pydefect 0.10.1 for the correction", "known_error": "This sort of defect wasn't checked systematically, but donors' levels deeper than 0.1 eV were 0.4 eV from measured ones on average, and anion vacancies' 0.6 eV, and localised holes were up to 0.8 eV too deep; formation energies were 0.5 eV off for Schottky and Frenkel pairs, nearly all in halides, and a like calculation of neutral oxygen vacancies was 0.8 eV off; those tests had no larger supercell."}, "notes": ["Charges from +2 to −2 were calculated, in a supercell of 78 atoms whose images lie 9.7 Å apart. There, at one mean-value k-point, away from Γ, VASP relaxed 18 defect structures with PBEsol, and then, with r²SCAN, the best at each charge that the defect held. A relaxation stops, often at its first step in the second functional, once it is predicted to gain under 4 meV more in the first or 8 meV in the second, and that gain is counted. One that runs out of steps may have up to 50 meV left. The size correction (after Kumagai and Oba) uses a static permittivity of 4.6 to 5.4 by axis.", "The remaining notes are on the crystal's structure and ground state.", "The gap of a halide in r²SCAN is typically 25 to 35% too narrow, by our tests."], "caution": "Some of these results are doubtful; see the notes after them.", "structure": {"cell": {"a": 4.622, "c": 3.046}, "sites": [["Mg", "2a", 0, 0, 0], ["F", "4f", 0.3029, 0.3029, 0]], "relaxed_in": "r²SCAN", "starting_structure": "a measured one from the Crystallography Open Database"}, "values": {"host_band_gap_eV": 9.47, "stable_charges": [1, 0, -2], "further_charges_may_be_stable": true, "transition_levels": [{"charges": "+1/0", "above_valence_band_eV": 2.13, "below_conduction_band_eV": 7.34, "kind": "hole localised at the defect"}, {"charges": "0/-2", "above_valence_band_eV": 9.21, "below_conduction_band_eV": 0.26}], "formation_energy_with_fermi_level_at_valence_band_top_eV": {"+1": -2.0, "0": 0.14, "-1": 9.44, "-2": 18.56}, "formation_energy_with_fermi_level_in_mid_gap_eV": 0.14, "growth_for_these_energies": {"favours_the_defect": "most", "chemical_potentials_from_elements_at_0_K_eV": {"Zn": 0.0, "Mg": -3.73}, "in_equilibrium_with": ["solid ZnF₂ from the Materials Project"]}, "unpaired_electrons": {"+1": 1, "0": 0, "-2": 0}, "capture_of_a_carrier": {"charge_before": 1, "captures": "electron", "zero_phonon_line_eV": 7.34, "relaxation_energy_eV": 1.76, "mean_phonon_energy_meV": 67, "huang_rhys_factor": 26.4, "classical_barrier_to_nonradiative_capture_eV": 4.42, "emission_peak_if_radiative_eV": 5.58, "emission_width_at_300_K_eV": 0.87}}, "ground_state": {"method": "r²SCAN", "program": "our DFT code", "energy_above_hull_meV_per_atom": 0, "magnetic_order": "none"}, "notes_on_the_results": {"notes": ["Aligned by the mean electrostatic potential, HSE06's valence-band top lies 1.12 eV below r²SCAN's, and its conduction-band bottom 0.31 eV above r²SCAN's, whose gap is 8.04 eV with the supercell's settings. Unless it is said below, a deep level stays put while those edges move, so its depth changes by that edge's shift.", "With r²SCAN, VASP also relaxed the states that are stable or nearly so in a larger supercell, of 192 atoms whose images lie 13.1 Å apart, and corrected them likewise. That changed their energies by +0.02 eV at +1 with the hole trapped, 0.00 eV at 0, −0.03 eV at −1 and 0.00 eV at −2. The results include those changes, while the structures, the relaxation that follows a capture and any other state's energy are the first cell's. Counting from the valence-band top, the first cell alone gave (+1/0) at 2.15 eV; (0/−2) at 9.21 eV.", "At the level (+1/0) the hole is localised on a single Zn (one with 6 F neighbours). Its energy is taken from the orbital that it empties, in the distorted cell with that orbital filled, since r²SCAN would spread it out, and moves with the valence-band top from r²SCAN to HSE06. The level (0/−2) takes more than one electron at once, but there the charge −1 lies 0.09 eV higher, so near that a negative U isn't shown.", "At a charge of 0, it has 6 F at 2.01 to 2.04 Å, where Mg had 6 F at 1.99 Å. At a charge of −2, it has 6 F at 2.27 to 2.72 Å, where Mg had 6 F at 1.99 Å, and lies 0.8 Å off the site, and 2 F atoms have moved 0.8 Å away from the defect's site. At a charge of +1 the defect has the localised hole. 63% of its orbital is on one Zn, with 35% in all on four F nearby. The Zn's 6 bonds to F, of 2.01 to 2.04 Å, shorten by between 0.01 and 0.16 Å.", "At a charge of +1 the defect can capture an electron from the conduction-band bottom, which frees 7.34 eV. The atoms then move, by 1.7 amu^½ Å in mass-weighted distance, and give 1.76 eV to phonons, so the emission peaks at 5.58 eV. Of that relaxation, 0.67 eV is the correction for the cell's size, mostly for the ions' polarisation beyond it. The motion and its forces are only those within the cell. By the forces that set off that motion, the phonons' mean energy is 67 meV, and so the Huang–Rhys factor is 26. That makes the band 0.81 eV wide at half its height in the cold, and 0.87 eV at 300 K. The two states' parabolas cross 4.4 eV up, which is the classical barrier to capture without light. Any error in HSE06's gap passes into these energies. Stiff modes rule the phonons' mean energy, so the Huang–Rhys factor is a lower bound. In our tests in GaN, this method's emission peaks were 0.15 to 0.9 eV too low.", "At a charge of +2 at least one starting structure didn't settle, or rearranged the whole cell, and is left out. That near the conduction-band bottom, and at so high a charge, (0/−2) may not lie in the gap at all, given the error of the correction for the cell's size.", "By this method a hole also traps itself in the perfect crystal, by 1.42 eV, so no more than the rest of its depth binds it to the defect.", "With the Fermi level at the valence-band top, the formation energy is 1.84 eV at a charge of +2. By these runs that charge is never stable, and in a larger cell the defect may not keep it.", "F₂ is taken as no richer than at 1000 K and 1 bar, and all else is at 0 K. With the Fermi level less than 2.00 eV above the valence-band top, or less than 0.19 eV below the conduction-band bottom, its energy is below zero, so it would form until it had pushed the Fermi level back.", "The level (0/−2) lies inside r²SCAN's own conduction band, and would leave the gap if it moved with that edge to HSE06's. An electron that might trap itself beside it wasn't sought. Only the nearest neighbours are listed, so longer bonds may be left out. HSE06 often makes so wide a gap too narrow, by a few tenths of an eV or, in the widest, by over 2 eV, so levels may lie further from one edge or both than is given, and one just inside the true gap may be missed. The edges' error also passes into the formation energies of charged states, and of those with a shallow or localised carrier."]}, "run_times": {"this_property": ["Our DFT code, r²SCAN single point (6 atoms, 128 k-points): 5 s on 4 vCPUs (Intel Xeon).", "Our DFT code, HSE06 single point with band energies (6 atoms, 108 k-points, bands at 3 k-points): 8 s on 16 vCPUs (Intel Xeon).", "Our DFT code, r²SCAN single point with band energies (6 atoms, 490 k-points, bands at 4 k-points): 4 s on 4 vCPUs (AMD EPYC 9R45).", "Our DFT code, r²SCAN DFPT Γ-point phonons, permittivity and Born charges with their ground state (6 atoms, 128 k-points, 128-point k-mesh for the density and further k-points of its own for the field's response): 30 s on 4 vCPUs (Intel Xeon).", "pydefect, finite-size charge corrections, 28 runs: 2 to 4 s each on 4 vCPUs, summing to 76 s.", "Its runs, timed or not, include those on the perfect crystal, and any on an element, but not those behind its hull of competing phases."]}}